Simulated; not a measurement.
{"formula": "Cr3Fe2N", "space_group": "P4_12_12", "property": "a calculation that gave no result", "of": {"calculation": "magnetocrystalline anisotropy", "settings": {"functional": "r2SCAN", "self-consistent": false}}, "method": {"name": "magnetocrystalline anisotropy, for the crystal as relaxed in r²SCAN", "program": "dft"}, "notes": ["The remaining notes are on the crystal's structure and ground state.", "A non-collinear magnetic order, of which none was calculated, may be lower.", "r²SCAN can give a metal moments that are too large, or that the real one lacks, and can choose the wrong order.", "r²SCAN puts the magnetic metals Cr, Fe and Co too low in energy beside many of their compounds, so this crystal's energy above the hull may be too high."], "structure": {"cell": {"a": 6.477, "c": 6.353}, "sites": [["Cr", "4a", 0.0383, 0.0383, 0], ["Cr", "8b", 0.1267, 0.2904, 0.3271], ["Fe", "8b", 0.0606, 0.6814, 0.2096], ["N", "4a", 0.6324, 0.6324, 0]], "relaxed_in": "r²SCAN", "starting_structure": "a calculated one from the Alexandria database"}, "ground_state": {"method": "r²SCAN", "program": "dft", "energy_above_hull_meV_per_atom": 238, "magnetic_order": "ferrimagnetic"}, "notes_on_the_results": {"notes": ["The anisotropy is not settled, since the spins' response to spin–orbit coupling comes out unstable. An unstable response may be the method's fault, or the calculated collinear order may be no minimum.", "The remaining notes are on the crystal's structure and ground state.", "The crystal's relaxation began in space group P4_132 with 24 atoms in the primitive cell, and didn't keep that symmetry."]}, "run_times": {"this_calculation": ["r²SCAN single point with force-theorem magnetic anisotropy, stopped by an error, 3 runs (24 atoms, 128 k-points, spin-polarised): 2.4 to 9.5 min each on 16 vCPUs (Intel Xeon), summing to 16 min."]}}